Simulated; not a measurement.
{"formula": "CaFeP2O7", "space_group": "P2_1/c", "property": "effective masses", "method": {"name": "r²SCAN+U without spin–orbit coupling or phonons, as the bare bands' conductivity masses, averaged over each edge's carriers at 300 K", "program": "The DFT code and BoltzTraP2 26.3.1"}, "notes": ["A carrier's mass is the harmonic mean over directions.", "The distance to the next band is the least at one k-point, among the states within 0.1 eV of the edge.", "The moments are held in their order, which a real crystal may have lost at 300 K. Another order, even of nearly the same energy, can halve or double a heavy mass.", "Values are capped at 50 mₑ. A heavier mass is only rough, and the interpolation's noise can make it far too light.", "These masses can depend strongly on the U, and with the same U two codes differed by a quarter in one of our tests. Real carriers in such a crystal may hop as small polarons, which are left out.", "Coordinates of k are in the reciprocal axes of the conventional cell.", "The remaining notes are on the crystal's structure and ground state.", "In our tests on oxides, the gap in r²SCAN with a U missed measured ones by 0.5 eV on average, and was about as often too wide as too narrow.", "r²SCAN+U can choose the wrong magnetic order, or give one to a crystal that really has none."], "caution": "Some of these results are doubtful; see the notes after them.", "structure": {"cell": {"a": 7.395, "b": 8.741, "c": 9.12, "beta": 117.48}, "sites": [["Ca", "4e", 0.2379, 0.052, 0.3857], ["Fe", "4e", 0.2648, 0.0671, 0.8785], ["P", "4e", 0.0307, 0.7486, 0.9675], ["P", "4e", 0.4616, 0.7314, 0.2701], ["O", "4e", 0.0264, 0.106, 0.6431], ["O", "4e", 0.0542, 0.6085, 0.3844], ["O", "4e", 0.1061, 0.2336, 0.9512], ["O", "4e", 0.2494, 0.6943, 0.1103], ["O", "4e", 0.3867, 0.2382, 0.2982], ["O", "4e", 0.4504, 0.6215, 0.8536], ["O", "4e", 0.4909, 0.5913, 0.3802]], "relaxed_in": "r²SCAN+U (U = 2.5 eV on Fe)", "starting_structure": "a calculated one from the Materials Project"}, "values": {"electron_mass_mₑ": "over 50", "electron_masses_by_direction_mₑ": {"at 4° from [101]": 37, "at 9° from [10−1]": "over 50", "along b": "over 50"}, "electron_density_of_states_mass_mₑ": 14, "effective_density_of_conduction_states_at_300_K_per_cm3": 1.3e+21, "conduction_bottom_at": "Γ", "distance_to_the_next_conduction_band_of_its_spin_eV": 0.05, "hole_mass_mₑ": 19, "hole_masses_by_direction_mₑ": {"along a": 7.7, "along b": 36, "normal to the ab plane": "over 50"}, "hole_density_of_states_mass_mₑ": 12, "effective_density_of_valence_states_at_300_K_per_cm3": 1.1e+21, "valence_top_at": "zone-boundary point k = (0.5, 0.5, 0)", "distance_to_the_next_valence_band_of_its_spin_eV": 0.05}, "ground_state": {"method": "r²SCAN+U", "program": "dft", "energy_above_hull_meV_per_atom": 20, "magnetic_order": "antiferromagnetic"}, "notes_on_the_results": {"notes": ["Electrons, whose edge lies at Γ: 36.7 mₑ at 4° from [101], 120 at 9° from [10−1] and 300 along b, with a harmonic mean of 77. Their density-of-states mass, with all bands and valleys, is 13.8 mₑ. At the edge's own wavevector, the next band of its spin lies 0.10 eV higher. Among the states within 0.1 eV of the edge, that vertical distance falls to about 0.05 eV.", "Holes, whose edge lies at the zone-boundary point k = (0.5, 0.5, 0): 7.73 mₑ along a, 35.5 along b and 6600 normal to the ab plane, with a harmonic mean of 19.0. Their density-of-states mass, with all bands and valleys, is 12.1 mₑ. At the edge's own wavevector, the next band of its spin lies 0.23 eV lower. Among the states within 0.1 eV of the edge, that vertical distance falls to about 0.05 eV.", "The remaining notes are on the crystal's structure and ground state.", "The crystal lies 20 meV per atom above another structure of this formula, one from the Materials Project in space group P-1."], "on_the_method": {"known_error": "We have no test on magnets or on bands as narrow as its electrons' and holes', whose masses depend strongly on the functional and the U, and whose real carriers often hop as small polarons."}}, "run_times": {"this_property": ["r²SCAN+U single point with band energies, 4 runs (44 atoms, 72 k-points, spin-polarised): from 2.1 min (bands at 61 k-points) to 4.2 min (bands at 320 k-points) on 16 vCPUs, summing to 12 min.", "BoltzTraP2, band interpolation and Boltzmann transport (44 atoms, 12 bands, 172 irreducible k-points): 4 s on 4 vCPUs (Intel Xeon).", "Together these used 3.2 vCPU-hours."]}}